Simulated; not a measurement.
{"title": "Diffusion of C through hexagonal NbN, as an interstitial", "series": ["C in conducting nitrides, between the sites", "Light impurities in hexagonal NbN, between the sites"], "method": "Plane-wave PAW DFT in VASP 6.6.1, in a neutral periodic cell of the ideal crystal, of fixed size, with no spin–orbit coupling. The supercells have no spin, though PBEsol tested the guest's main structures for a moment. The learned potentials PET-OMat-S 1.0 and PET-MAD-S 1.6 proposed structures and shaped the optimiser's steps, and give none of the values. r²SCAN relaxed them with quicker settings: a coarse 2×2×2 k-mesh, a smearing of 0.2 eV, a cutoff of 400 eV, and softer PAW datasets, some with fewer semicore shells. Those also gave the guest's force constants, by central differences with the host held still. Its final energies are single points at 500 eV, with the recommended or harder datasets, on a 5×5×5 mesh in the coarse mesh's density (Harris's energy), extrapolated from a smearing of 0.1 eV to none. For those each structure was given any symmetry that it had within 0.1 Å, and stretched to those datasets' lattice, which was relaxed at 800 eV. r²SCAN+rVV10, PBEsol and RPBE gave single points at those structures on the coarse mesh, stretched to each one's own lattice (for r²SCAN+rVV10 only to first order, by the pressure), and take r²SCAN's correction for the mesh and its force constants. Each relaxed its own gases and elements.", "search": "Between them the potentials found 40 forms and tried 263 paths. r²SCAN's runs on those that could matter numbered 71 for single points, 2 for relaxations and 6 for searches for saddles. Each new saddle that converged was followed down to its ends. Twenty random cases were searched again, harder and from another seed but with the same potentials. They gave no path that was over 0.02 eV (1%) lower. The guest may push out a host atom that stays near, but the crystal has no other defect. In a real film, grain boundaries are often much faster than the lattice.", "definitions": "A migration barrier is the highest saddle of the lowest path found on which the guest can travel without end in those directions, over its lowest form. Directions are on the conventional cell's three axes. The diffusivity is a lone interstitial's, from harmonic transition-state theory for each hop found, summed over the crystal's network of them. It counts only the guest's own vibrations, and leaves out the host's, tunnelling, recrossing, expansion, melting and changes of phase. The theory fails where a barrier is under a few kT, and an error of 0.1 eV is 0.75 decades at 400 °C. The activation energy and D₀ are those of the tangent to ln D against 1/kT. The permeability is the interstitials' steady flux times a film's thickness, with 1 bar of each named gas on one side and no guest on the other. It assumes a dilute solution, surfaces in equilibrium with the gases, and that no compound of the guest forms, so under a reactive gas it's only a coefficient, to be scaled down to the guest's real activity. A relaxation volume is the defect's swelling of the crystal at a fixed shape: the rise in the cell's pressure times its volume, over the bulk modulus for an even scaling of the perfect crystal. A free crystal's can differ much where the crystal is anisotropic or its atoms shift under pressure, and a small one even in sign. The strain energy is roughly what the even swelling would release, and hasn't been taken off.", "known_errors": "The main method was set against measurements of B, C, N or O in compounds: 1 of its activation energies was off by 8% (0.17 eV too high). That had too few cases for a verdict. Any other quantity here is unchecked. In tests, a still finer mesh moved barriers by up to 0.04 eV (3%) in eight cases, harder datasets at 600 eV by up to 0.01 eV (1%) in six, and a self-consistent density by as much in five. The fine mesh's own correction can be 0.2 eV (about 10%), so the path that the coarse one chose may not be quite the lowest. The cell's size wasn't tested. Relaxation volumes come from the coarse mesh, and were up to 12% off for five interstitials, and probably about 20% for copper's vacancy, though one doubtful test gave 50%. A hop that seemed to lie well under the highest had only one single point, which can miss its top.", "host": {"name": "hexagonal NbN", "structure": "WC type", "space_group": "P-6m2 (187)", "r²SCAN lattice constants, Å": [2.952, 2.952, 2.875], "r²SCAN bulk modulus, under a uniform stretch with no relaxation, GPa": 333, "supercell": "128 sites, about 12 Å or more from their images", "formation energy, eV per atom": {"r²SCAN": -1.34, "r²SCAN+rVV10": -1.41, "PBEsol": -1.35, "RPBE": -0.97}, "r²SCAN mean Bader charges, e": {"Nb": 1.58, "N": -1.58}}, "traps": "In r²SCAN, the N vacancy binds this guest by 8.04 eV. In r²SCAN, the Nb vacancy binds this guest by 2.16 eV. That vacancy isn't a plain one: with the guest a host atom leaves its site. With vacancies in equilibrium, r²SCAN has at most about 10^-25 of the guests as interstitials at 400 °C. So a measured diffusivity would be that much lower, unless the guest moves faster with vacancies, which wasn't calculated. Such traps lower the effective diffusivity, but not the steady permeation by interstitials.", "values": {"migration barrier within the (0 0 1) plane, eV": {"static": {"r²SCAN": 2.16, "r²SCAN+rVV10": 2.13, "PBEsol": 1.89, "RPBE": 2.09}, "with zero-point energies": {"r²SCAN": 2.1, "r²SCAN+rVV10": 2.06, "PBEsol": 1.83, "RPBE": 2.03}}, "migration barrier in all three dimensions, eV": {"static": {"r²SCAN": 2.86, "r²SCAN+rVV10": 2.86, "PBEsol": 3.01, "RPBE": 2.81}, "with zero-point energies": {"r²SCAN": 2.81, "r²SCAN+rVV10": 2.82, "PBEsol": 2.96, "RPBE": 2.77}}, "agreement": "r²SCAN, r²SCAN+rVV10, PBEsol and RPBE put the lowest static barrier from 1.89 to 2.16 eV, a spread of 13% of r²SCAN's value.", "diffusivity in the fastest direction": {"direction, in r²SCAN at 400 °C": "within the (0 0 1) plane", "log₁₀ D, with D in m²/s": {"100 °C": {"r²SCAN": -35.2, "r²SCAN+rVV10": -34.7, "PBEsol": -31.5, "RPBE": -34.2}, "400 °C": {"r²SCAN": -22.3, "r²SCAN+rVV10": -22.0, "PBEsol": -20.3, "RPBE": -21.8}, "800 °C": {"r²SCAN": -16.3, "r²SCAN+rVV10": -16.2, "PBEsol": -15.1, "RPBE": -16.0}}, "activation energy at 400 °C, eV": {"r²SCAN": 2.14, "r²SCAN+rVV10": 2.1, "PBEsol": 1.87, "RPBE": 2.07}, "log₁₀ D₀ at 400 °C, with D₀ in m²/s": {"r²SCAN": -6.3, "r²SCAN+rVV10": -6.3, "PBEsol": -6.3, "RPBE": -6.3}}, "diffusivity in the slowest direction": {"direction, in r²SCAN at 400 °C": "along [0 0 1]", "log₁₀ D, with D in m²/s": {"100 °C": {"r²SCAN": -45.3, "r²SCAN+rVV10": -45.5, "PBEsol": -47.4, "RPBE": -44.7}, "400 °C": {"r²SCAN": -28.3, "r²SCAN+rVV10": -28.3, "PBEsol": -29.4, "RPBE": -27.9}, "800 °C": {"r²SCAN": -20.3, "r²SCAN+rVV10": -20.4, "PBEsol": -21.0, "RPBE": -20.1}}, "activation energy at 400 °C, eV": {"r²SCAN": 2.84, "r²SCAN+rVV10": 2.85, "PBEsol": 2.99, "RPBE": 2.8}, "log₁₀ D₀ at 400 °C, with D₀ in m²/s": {"r²SCAN": -7.0, "r²SCAN+rVV10": -7.0, "PBEsol": -7.0, "RPBE": -7.0}}, "log₁₀ of the permeability in the fastest direction, in atoms m⁻¹ s⁻¹": {"under CH₄ and H₂": {"100 °C": {"r²SCAN": -83.9, "r²SCAN+rVV10": -82.3, "PBEsol": -78.1, "RPBE": -79.2}, "400 °C": {"r²SCAN": -34.0, "r²SCAN+rVV10": -33.1, "PBEsol": -30.8, "RPBE": -31.4}, "800 °C": {"r²SCAN": -10.6, "r²SCAN+rVV10": -10.0, "PBEsol": -8.6, "RPBE": -9.0}}}}, "the lowest form, in r²SCAN": {"form": "The guest is on a site of N, 0.63 Å from its centre. Site with no atom of its own within 0.7 Å: N (0.6 Å from the guest). An atom of N (1.3 Å from the guest) lies off the sites, or shares one.", "guest's nearest atoms' distances, Å": {"N": [1.29]}, "guest's Bader charge, e": -0.24, "guest's Bader volume, Å³": 7.4, "quanta of the guest's vibrations, meV": [57, 82, 150], "relaxation volume, Å³": 10.0, "strain energy of the fixed cell, eV": 0.07, "atoms around the guest (x y z from it, Å)": "N 1.28 -0.14 0.00; Nb -0.98 1.03 -1.49; Nb -0.98 1.03 1.49; Nb 0.64 -1.65 -1.47; Nb 0.64 -1.65 1.47; N -2.46 0.13 0.00; N -0.86 -2.51 0.00; Nb 2.19 1.00 -1.49; Nb 2.19 1.00 1.49; N -0.92 2.70 0.00; N 0.62 0.12 2.89; N 0.62 0.12 -2.89; Nb -2.37 -1.61 -1.45; Nb -2.37 -1.61 1.45; N 2.12 -2.54 0.00; N 2.13 2.67 0.00"}, "the highest saddle for travel within the (0 0 1) plane, in r²SCAN": {"on a hop in which": "the guest moves 2.16 Å", "form": "The guest lies 1.62 Å from the nearest site, which is one of N.", "guest's nearest atoms' distances, Å": {"N": [1.57, 1.57]}, "guest's Bader charge, e": -0.57, "guest's Bader volume, Å³": 7.1, "quanta of the guest's vibrations across the path, meV": [62, 99], "relaxation volume, Å³": 6.9, "strain energy of the fixed cell, eV": 0.03, "atoms around the guest (x y z from it, Å)": "N 0.00 -1.57 0.00; N -1.36 0.78 0.00; N 1.95 1.13 0.00; Nb -1.45 -0.84 -1.52; Nb -1.45 -0.84 1.52; Nb 1.69 -0.70 -1.44; Nb 1.69 -0.70 1.44; Nb 0.24 1.82 -1.44; Nb 0.24 1.82 1.44; N -2.86 -1.65 0.00; N 0.16 -1.61 2.90; N 0.16 -1.61 -2.90; N -1.31 0.95 2.90; N -1.31 0.95 -2.90; N 1.69 0.98 2.89; N 1.69 0.98 -2.89"}, "the highest saddle for travel in all three dimensions, in r²SCAN": {"on a hop in which": "the guest moves 0.68 Å", "form": "The guest lies 1.67 Å from the nearest site, which is one of Nb.", "guest's nearest atoms' distances, Å": {"Nb": [1.91, 1.91, 1.98], "N": [1.98, 2.3, 2.3, 2.41]}, "guest's Bader charge, e": -0.66, "guest's Bader volume, Å³": 7.3, "quanta of the guest's vibrations across the path, meV": [83, 122], "relaxation volume, Å³": 11.3, "strain energy of the fixed cell, eV": 0.09, "atoms around the guest (x y z from it, Å)": "Nb 1.57 -1.06 -0.24; Nb -0.13 1.89 -0.24; Nb -1.71 -0.98 -0.18; N 1.34 0.77 1.24; N -0.11 -1.88 1.32; N -1.68 0.84 1.32; N 1.44 0.83 -1.75; N -0.10 -1.82 -1.71; N -1.62 0.82 -1.71; Nb 1.38 -0.94 2.69; Nb -0.13 1.66 2.69; Nb -1.60 -0.92 2.70; Nb 2.86 1.65 -0.23"}, "path": {"about": "These hops can be repeated without end, with any steps between forms that differ by under 0.35 Å, which are taken to have no barrier and aren't listed. Energies here are r²SCAN's with the quicker settings, which can be 0.1 eV or more off, over form A, which is the lowest. A form with no energy wasn't fully relaxed in DFT, and its shape may be a learned potential's.", "forms": {"A": {"energy, eV": 0.0, "form": "The guest is on a site of N, 0.63 Å from its centre. Site with no atom of its own within 0.7 Å: N (0.6 Å from the guest). An atom of N (1.3 Å from the guest) lies off the sites, or shares one.", "guest's nearest atoms' distances, Å": {"N": [1.29]}}}, "hops": [{"from": "A", "to": "A", "top, eV": null, "note": "No saddle was shown to join these forms. The path is a learned potential's or a straight one, which DFT checked only by single points."}, {"from": "A", "to": "A", "in which": "the guest moves 2.16 Å", "top, eV": 2.26}]}, "run_times": ["a perfect crystal, relaxed in r²SCAN in VASP, 4 runs (1 to 2 atoms): 56 to 270 s each on 32 vCPUs (AMD EPYC).", "a perfect crystal, relaxed in PBEsol in VASP, 3 runs (1 to 2 atoms): 43 to 106 s each on 32 vCPUs (AMD EPYC).", "a perfect crystal, relaxed in RPBE in VASP, 3 runs (1 to 2 atoms): 35 to 94 s each on 32 vCPUs (AMD EPYC, Intel Xeon).", "a perfect crystal, relaxed in r²SCAN+rVV10 in VASP, 3 runs (1 to 2 atoms): 68 to 156 s each on 32 vCPUs (AMD EPYC).", "a reference gas, relaxed in r²SCAN in VASP, with its vibrations, 3 runs (2 to 5 atoms): 197 to 443 s each on 16 vCPUs (AMD EPYC).", "a reference gas, relaxed in PBEsol in VASP, with its vibrations, 3 runs (2 to 5 atoms): 131 to 223 s each on 16 vCPUs (AMD EPYC).", "a reference gas, relaxed in RPBE in VASP, with its vibrations, 3 runs (2 to 5 atoms): 90 to 269 s each on 16 vCPUs (AMD EPYC, Intel Xeon).", "a reference gas, relaxed in r²SCAN+rVV10 in VASP, with its vibrations, 3 runs (2 to 5 atoms): 550 to 2,214 s each on 16 vCPUs (AMD EPYC).", "single points in r²SCAN and r²SCAN+rVV10 in VASP, with Bader charges by critic2, and r²SCAN's levels on the fine mesh, 5 runs (128 to 129 atoms): 3,508 to 9,208 s each on 32 vCPUs (AMD EPYC, Intel Xeon).", "a PBEsol single point in VASP, on the coarse mesh, 5 runs (128 to 129 atoms): 967 to 1,331 s each on 16 vCPUs (AMD EPYC).", "a RPBE single point in VASP, on the coarse mesh, 5 runs (128 to 129 atoms): 874 to 2,000 s each on 16 vCPUs (AMD EPYC, Intel Xeon).", "a search for forms and paths with the learned potential PET-OMat-S 1.0, which only proposes structures (129 atoms): 2,208 s on 8 vCPUs (AMD EPYC).", "a search for forms and paths with the learned potential PET-MAD-S 1.6, which only proposes structures (129 atoms): 4,370 s on 8 vCPUs (AMD EPYC).", "the choice of the next runs, with any further paths from the learned potential PET-OMat-S 1.0, 7 runs: 4 to 387 s each on 4 vCPUs (AMD EPYC, Intel Xeon).", "a r²SCAN single point in VASP, to screen a proposed structure, 71 runs (129 atoms): 634 to 1,572 s each on 16 vCPUs (AMD EPYC, Intel Xeon).", "a r²SCAN relaxation in VASP, with the guest's force constants, 2 runs (129 atoms): 2,814 to 3,308 s each on 32 vCPUs (AMD EPYC).", "a r²SCAN search for a saddle in VASP, with the guest's force constants and a descent to its ends, 4 runs (129 atoms): 4,817 to 8,678 s each on 32 vCPUs (AMD EPYC, Intel Xeon).", "a r²SCAN search for a saddle in VASP, from an elastic band, with the guest's force constants and a descent to its ends, 2 runs (129 atoms): 12,941 to 18,612 s each on 32 vCPUs (AMD EPYC, Intel Xeon).", "PBEsol single points in VASP, with and without spin, 2 runs (129 atoms): 1,508 to 2,822 s each on 16 vCPUs (AMD EPYC, Intel Xeon)."]}